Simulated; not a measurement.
{"formula": "ZrZn2", "space_group": "Fd-3m", "property": "relaxed structure and ground state", "method": {"name": "r²SCAN", "program": "dft", "in_general": "The crystal is relaxed with density functional theory in a plane-wave PAW code, using r²SCAN, a meta-GGA functional, with spin. DFT starts from a learned potential's guess (PET-MAD or PET-OMat) where that lies near the starting structure, and from the starting structure too where the guess goes far. A few collinear magnetic orders are tried wherever a moment survives, and the relaxation keeps the starting symmetry unless such an order lowers it. All this is at 0 K, for perfectly ordered crystals, without zero-point energy, spin–orbit coupling, a Hubbard U or long-range dispersion forces."}, "structure": {"origin_choice": 2, "cell": {"a": 7.354}, "sites": [["Zr", "8a", 0.125, 0.125, 0.125], ["Zn", "16d", 0.5, 0.5, 0.5]], "relaxed_in": "r²SCAN", "starting_structure": "a measured one from the Crystallography Open Database", "before_relaxation": {"space_group": "Fd-3m", "origin_choice": 2, "cell": {"a": 7.397}, "sites": [["Zr", "8a", 0.125, 0.125, 0.125], ["Zn", "16d", 0.5, 0.5, 0.5]]}}, "values": {"volume_Å3_per_atom": 16.57, "density_g_per_cm3": 7.42, "formation_energy_eV_per_atom": -0.374, "cohesive_energy_eV_per_atom": 3.25, "band_gap_eV": 0.0, "magnetic_order": "ferromagnetic", "net_spin_moment_μB_per_formula_unit": 1.1, "largest_atomic_spin_moment_μB": 0.7}, "measured": ["Measured at an unlisted temperature: a = 7.397 Å (Schreurs et al., Materials Research Bulletin 24, 1141, 1989; COD 1540924). The relaxed volume is 1.7% smaller."], "notes_on_the_results": {"notes": ["Relaxed ZrZn₂: space group Fd-3m, 6 atoms in the primitive cell, 16.57 Å³ per atom, 7.42 g/cm³", "Neighbours: Zr has 12 Zn at 3.05 Å and 4 Zr at 3.18 Å. Zn has 6 Zn at 2.60 Å and 6 Zr at 3.05 Å [icosahedron].", "Formation energy: −0.374 eV per atom, from ω-Zr (space group P6/mmm, lower in r²SCAN than its usual form) and hcp Zn (space group P6_3/mmc).", "Magnetism: ferromagnetic, with a net moment of 1.10 μB per formula unit (μ₀M = 0.259 T). The moments within atomic spheres, whose radii are about 0.4 of each atom's shortest bond and so grow with it, are Zr 0.70 μB.", "This is the lowest state found from seven collinear starts. On the structure relaxed from parallel spins, rougher runs with fewer k-points give the states these energies in meV per Zr, by the share of Zr–Zr pairs that are opposed: parallel, 0; 1/4 at 3.18 Å and 7/12 at 6.10 Å (0.6 μB on Zr), +54; 1/4 at 3.18 Å and 3/4 at 6.10 Å, +57; half at 3.18 Å and half at 6.10 Å (0.4 μB on Zr), +82. With each relaxed and with the full k-points, the best other state lies 51 meV per Zr higher. The list leaves out further states, from +111 up.", "Band gap (r²SCAN): none, so it is a metal. The density of states at the Fermi level, averaged over about 0.1 eV, is 0.44 per eV per atom. Its spin polarisation is 12%, in favour of the majority spin."]}, "run_times": {"this_calculation": ["r²SCAN single point, 8 runs: from 4 s (6 atoms, 7×7×7 k-mesh, light settings) to 11 s (12 atoms, 256 k-points, spin-polarised, light settings) on 4 vCPUs (AMD EPYC), summing to 52 s.", "r²SCAN single point, 3 runs (spin-polarised): from 7 s (12 atoms, 216 k-points, light settings) to 14 s (24 atoms, 108 k-points, light settings) on 16 vCPUs, summing to 30 s.", "r²SCAN relaxation (6 atoms, 7×7×7 k-mesh, spin-polarised, 4 steps): 7 s on 4 vCPUs (AMD EPYC).", "r²SCAN relaxation (12 atoms, 196 k-points, spin-polarised, 5 steps): 9 s on 16 vCPUs (Intel Xeon).", "r²SCAN single point (6 atoms, 7×7×7 k-mesh, spin-polarised, light settings): 13 s on 4 vCPUs (AMD EPYC).", "r²SCAN single point with band energies (6 atoms, 1,024 k-points, bands at 96 k-points, spin-polarised): 11 s on 4 vCPUs (AMD EPYC).", "Together these used 16 vCPU-minutes."]}}